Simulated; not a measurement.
{"series": "Ions by the loss of NEt2 from Ta(NEt2)ₙ, in the gas", "what_changes": "the number of NEt2 ligands, n", "about": "These values are gathered from the members' own records, and the series may have further members that aren't given here. A pair of members is compared in the methods that have both. The methods disagree on it if two put it in opposite orders, each by more than any stated margin, and it's otherwise too close to tell if one is within that margin. Signs are counted likewise. A percentage is null where the mean size is within the margin. Agreement between methods doesn't show that they're right.", "quantities": [{"quantity": "the threshold at 0 K of dissociative attachment, with the electron on what is lost, in eV", "methods_and_checks": ["A threshold is the least energy that an electron has to bring for the parts at rest, with no barrier or resonance calculated, and a negative one means that the step gives out energy. Single points in PySCF, in a triple-zeta basis with diffuse functions (quadruple zeta for CCSD(T)), on ωB97X-D3(BJ) structures, with a shared spin–orbit shift and, unless the value is vertical, zero-point energy. A member may never have been made. Each ion has the lowest form that any start reached. Other isomers weren't searched for, and may lie lower. Thresholds of attachment aren't checked against measurements."], "members": [{"member": "e⁻ + Ta(NEt2) → Ta + NEt2⁻", "note": "In the reference determinant of B2GP-PLYP-D3(BJ), Ta(NEt2) is a mixture of spins (⟨S²⟩ is 2.19, against 2.00 for a pure triplet), which makes B2GP-PLYP-D3(BJ) less sure. One determinant may give only part of the spin–orbit lowering of the free Ta, so thresholds that produce it may be too high.", "ωB97M-V": 2.69, "PBE0-D3(BJ)": 2.95, "r²SCAN-D4": 3.05, "B2GP-PLYP-D3(BJ)": 2.92, "CCSD(T)": 2.8}, {"member": "e⁻ + Ta(NEt2)2 → Ta(NEt2) + NEt2⁻", "note": "In the reference determinant of B2GP-PLYP-D3(BJ), Ta(NEt2) is a mixture of spins (⟨S²⟩ is 2.19, against 2.00 for a pure triplet), which makes B2GP-PLYP-D3(BJ) less sure.", "ωB97M-V": 3.27, "PBE0-D3(BJ)": 3.33, "r²SCAN-D4": 3.26, "B2GP-PLYP-D3(BJ)": 3.49}, {"member": "e⁻ + Ta(NEt2)3 → Ta(NEt2)2 + NEt2⁻", "ωB97M-V": 2.96, "PBE0-D3(BJ)": 2.94, "r²SCAN-D4": 2.8, "B2GP-PLYP-D3(BJ)": 3.11}], "agreement": {"margin": 0.05, "all methods": {"on_each_member's_sign": {"agree": 3, "disagree": 0}, "on_each_pair's_order": {"agree": 2, "disagree": 1}}, "PBE0-D3(BJ) against ωB97M-V": {"on_each_member's_sign": {"agree": 3, "disagree": 0}, "on_each_pair's_order": {"agree": 2, "disagree": 0, "too_close_to_tell": 1}, "mean_difference": 0.1, "mean_absolute_difference_as_percent_of_the_mean_size": 3.8, "mean_absolute_difference_in_changes_between_members_as_percent_of_their_mean_size": 48.3}, "r²SCAN-D4 against ωB97M-V": {"on_each_member's_sign": {"agree": 3, "disagree": 0}, "on_each_pair's_order": {"agree": 2, "disagree": 1}, "mean_difference": 0.0633, "mean_absolute_difference_as_percent_of_the_mean_size": 5.9, "mean_absolute_difference_in_changes_between_members_as_percent_of_their_mean_size": 89.7}, "B2GP-PLYP-D3(BJ) against ωB97M-V": {"on_each_member's_sign": {"agree": 3, "disagree": 0}, "on_each_pair's_order": {"agree": 3, "disagree": 0}, "mean_difference": 0.2, "mean_absolute_difference_as_percent_of_the_mean_size": 6.7, "mean_absolute_difference_in_changes_between_members_as_percent_of_their_mean_size": 13.8}}}, {"quantity": "the threshold at 0 K of dissociative ionisation, in eV", "methods_and_checks": ["A threshold is the least energy that an electron has to bring for the parts at rest, with no barrier or resonance calculated, and a negative one means that the step gives out energy. Single points in PySCF, in a triple-zeta basis with diffuse functions (quadruple zeta for CCSD(T)), on ωB97X-D3(BJ) structures, with a shared spin–orbit shift and, unless the value is vertical, zero-point energy. A member may never have been made. Each ion has the lowest form that any start reached. Other isomers weren't searched for, and may lie lower. The check that follows covers only the members that are marked as within it. On 16 measured thresholds of dissociative ionisation (of halomethanes, three hydrides and three carbonyls), ωB97M-V is off by a mean of 0.25 eV (2.1%), which passes the limit of 3% that was set beforehand, as do its trends."], "members": [{"member": "e⁻ + Ta(NEt2) → Ta⁺ + NEt2 + 2 e⁻", "note": "In the reference determinant of B2GP-PLYP-D3(BJ), Ta(NEt2) is a mixture of spins (⟨S²⟩ is 2.19, against 2.00 for a pure triplet), which makes B2GP-PLYP-D3(BJ) less sure. One determinant may give only part of the spin–orbit lowering of the free Ta⁺, so thresholds that produce it may be too high.", "ωB97M-V": 11.07, "PBE0-D3(BJ)": 10.92, "r²SCAN-D4": 10.9, "B2GP-PLYP-D3(BJ)": 11.21, "CCSD(T)": 11.17}, {"member": "e⁻ + Ta(NEt2)2 → Ta(NEt2)⁺ (rearranged) + NEt2 + 2 e⁻", "note": "Ta(NEt2)⁺ has 1 new Ta–H contact at a bonding distance (2.31 Å). So this value isn't comparable with an intact ion's. The doublet of Ta(NEt2)⁺ lies too close to its quartet to be sure of its spin.", "ωB97M-V": 10.37, "PBE0-D3(BJ)": 10.01, "r²SCAN-D4": 9.99, "B2GP-PLYP-D3(BJ)": 10.43}, {"member": "e⁻ + Ta(NEt2)3 → Ta(NEt2)2⁺ (rearranged) + NEt2 + 2 e⁻", "note": "Ta(NEt2)2⁺ has 2 new Ta–C contacts at a bonding distance (2.65 Å). So this value isn't comparable with an intact ion's. The triplet of Ta(NEt2)2⁺ lies too close to its singlet to be sure of its spin. In ωB97M-V, Ta(NEt2)2⁺ is a mixture of spins (⟨S²⟩ is 0.76, against 0.00 for a pure singlet), and no energy is corrected for that.", "ωB97M-V": 9.13, "PBE0-D3(BJ)": 8.9, "r²SCAN-D4": 8.81, "B2GP-PLYP-D3(BJ)": 9.28}], "agreement": {"margin": 0.05, "all methods": {"on_each_member's_sign": {"agree": 3, "disagree": 0}, "on_each_pair's_order": {"agree": 3, "disagree": 0}}, "PBE0-D3(BJ) against ωB97M-V": {"on_each_member's_sign": {"agree": 3, "disagree": 0}, "on_each_pair's_order": {"agree": 3, "disagree": 0}, "mean_difference": -0.247, "mean_absolute_difference_as_percent_of_the_mean_size": 2.4, "mean_absolute_difference_in_changes_between_members_as_percent_of_their_mean_size": 10.8}, "r²SCAN-D4 against ωB97M-V": {"on_each_member's_sign": {"agree": 3, "disagree": 0}, "on_each_pair's_order": {"agree": 3, "disagree": 0}, "mean_difference": -0.29, "mean_absolute_difference_as_percent_of_the_mean_size": 2.8, "mean_absolute_difference_in_changes_between_members_as_percent_of_their_mean_size": 10.8}, "B2GP-PLYP-D3(BJ) against ωB97M-V": {"on_each_member's_sign": {"agree": 3, "disagree": 0}, "on_each_pair's_order": {"agree": 3, "disagree": 0}, "mean_difference": 0.117, "mean_absolute_difference_as_percent_of_the_mean_size": 1.1, "mean_absolute_difference_in_changes_between_members_as_percent_of_their_mean_size": 4.6}}}, {"quantity": "the threshold at 0 K of dissociative attachment, with the electron on what remains, in eV", "methods_and_checks": ["A threshold is the least energy that an electron has to bring for the parts at rest, with no barrier or resonance calculated, and a negative one means that the step gives out energy. Single points in PySCF, in a triple-zeta basis with diffuse functions (quadruple zeta for CCSD(T)), on ωB97X-D3(BJ) structures, with a shared spin–orbit shift and, unless the value is vertical, zero-point energy. A member may never have been made. Each ion has the lowest form that any start reached. Other isomers weren't searched for, and may lie lower. Thresholds of attachment aren't checked against measurements."], "members": [{"member": "e⁻ + Ta(NEt2) → Ta⁻ + NEt2", "note": "In the reference determinant of B2GP-PLYP-D3(BJ), Ta(NEt2) is a mixture of spins (⟨S²⟩ is 2.19, against 2.00 for a pure triplet), which makes B2GP-PLYP-D3(BJ) less sure. One determinant may give only part of the spin–orbit lowering of the free Ta⁻, so thresholds that produce it may be too high.", "ωB97M-V": 3.58, "PBE0-D3(BJ)": 3.38, "r²SCAN-D4": 3.43, "B2GP-PLYP-D3(BJ)": 3.8, "CCSD(T)": 3.55}, {"member": "e⁻ + Ta(NEt2)2 → Ta(NEt2)⁻ + NEt2", "ωB97M-V": 3.75, "PBE0-D3(BJ)": 3.63, "r²SCAN-D4": 3.63, "B2GP-PLYP-D3(BJ)": 4.05}, {"member": "e⁻ + Ta(NEt2)3 → Ta(NEt2)2⁻ + NEt2", "note": "The methods disagree on the spin of Ta(NEt2)2⁻: the singlet is lower in r²SCAN-D4, by up to 0.03 eV. The relaxed Ta(NEt2)2⁻ is taken as the triplet in every method. In the reference determinant of B2GP-PLYP-D3(BJ), Ta(NEt2)2⁻ is a mixture of spins (⟨S²⟩ is 2.40, against 2.00 for a pure triplet), which makes B2GP-PLYP-D3(BJ) less sure.", "ωB97M-V": 3.53, "PBE0-D3(BJ)": 3.41, "r²SCAN-D4": 3.36, "B2GP-PLYP-D3(BJ)": 3.9}], "agreement": {"margin": 0.05, "all methods": {"on_each_member's_sign": {"agree": 3, "disagree": 0}, "on_each_pair's_order": {"agree": 2, "disagree": 1}}, "PBE0-D3(BJ) against ωB97M-V": {"on_each_member's_sign": {"agree": 3, "disagree": 0}, "on_each_pair's_order": {"agree": 2, "disagree": 0, "too_close_to_tell": 1}, "mean_difference": -0.147, "mean_absolute_difference_as_percent_of_the_mean_size": 4.1, "mean_absolute_difference_in_changes_between_members_as_percent_of_their_mean_size": 36.4}, "r²SCAN-D4 against ωB97M-V": {"on_each_member's_sign": {"agree": 3, "disagree": 0}, "on_each_pair's_order": {"agree": 2, "disagree": 0, "too_close_to_tell": 1}, "mean_difference": -0.147, "mean_absolute_difference_as_percent_of_the_mean_size": 4.1, "mean_absolute_difference_in_changes_between_members_as_percent_of_their_mean_size": 22.7}, "B2GP-PLYP-D3(BJ) against ωB97M-V": {"on_each_member's_sign": {"agree": 3, "disagree": 0}, "on_each_pair's_order": {"agree": 2, "disagree": 0, "too_close_to_tell": 1}, "mean_difference": 0.297, "mean_absolute_difference_as_percent_of_the_mean_size": 8.2, "mean_absolute_difference_in_changes_between_members_as_percent_of_their_mean_size": 68.2}}}]}